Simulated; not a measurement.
{"formula": "Ca2Ga5Sn", "space_group": "Cmcm", "property": "electric field gradients and quadrupole couplings", "method": {"name": "r²SCAN", "program": "dft", "known_error": "In our tests on 74 crystals, 83 quadrupole couplings of various elements lay typically 10% from the measured ones, and within 25% four times in five, though small ones can be far off."}, "notes": ["The gradients are for atoms at rest. Vzz is the tensor's principal value of largest size. A coupling is the size of eQVzz/h, for the isotope's tabulated quadrupole moment Q (Stone, IAEA, INDC(NDS)-0833, 2021). A site's number counts its element's sites in the structure's order.", "Spin–orbit coupling is left out, which can move the gradients at and beside Sn. In our tests it moved some heavy elements' by next to nothing, and Bi's in Bi₂Se₃ by over half."], "caution": "Some of these results are doubtful; see the notes after them.", "values": {"sites": {"Ca1": {"Vzz_1e21_V_per_m2": -1.27, "asymmetry": 0.84, "isotope": "43Ca", "quadrupole_coupling_size_MHz": 1.26, "highest_NQR_line_MHz": 0.249}, "Ca2": {"Vzz_1e21_V_per_m2": 0.72, "asymmetry": 0.29, "isotope": "43Ca", "quadrupole_coupling_size_MHz": 0.706, "highest_NQR_line_MHz": 0.15}, "Ga1": {"Vzz_1e21_V_per_m2": -7.27, "asymmetry": 0.45, "Vzz_axis": "along c", "isotope": "69Ga", "quadrupole_coupling_size_MHz": 30.0, "highest_NQR_line_MHz": 15.5}, "Ga2": {"Vzz_1e21_V_per_m2": 8.49, "asymmetry": 0.68, "Vzz_axis": "at 81° to its shortest bond (to Ga)", "isotope": "69Ga", "quadrupole_coupling_size_MHz": 35.1, "highest_NQR_line_MHz": 18.9}, "Ga3": {"Vzz_1e21_V_per_m2": 2.49, "asymmetry": 0.59, "Vzz_axis": "at 69° to its shortest bond (to Ga)", "isotope": "69Ga", "quadrupole_coupling_size_MHz": 10.3, "highest_NQR_line_MHz": 5.44}, "Sn": {"Vzz_1e21_V_per_m2": -11.8, "asymmetry": 0.07}}}, "structure": {"cell": {"a": 4.432, "b": 18.008, "c": 8.844}, "sites": [["Ca", "4a", 0, 0, 0], ["Ca", "4c", 0, 0.2016, 0.25], ["Ga", "4c", 0, 0.4154, 0.25], ["Ga", "8f", 0, 0.1898, 0.6066], ["Ga", "8f", 0, 0.3492, 0.5051], ["Sn", "4c", 0, 0.5641, 0.25]], "relaxed_in": "r²SCAN", "starting_structure": "a calculated one from the Alexandria database"}, "ground_state": {"method": "r²SCAN", "program": "dft", "energy_above_hull_meV_per_atom": 59, "magnetic_order": "none"}, "notes_on_the_results": {"notes": ["By Löwdin's projections, Ga1's p orbital along the axis of Vzz holds 0.78 electrons, and the two across it 0.66 each on average; Ga2's p orbital along the axis of Vzz holds 0.60 electrons, and the two across it 0.74 each on average; Ga3's p orbital along the axis of Vzz holds 0.75 electrons, and the two across it 0.79 each on average. These counts move charge from anions to cations, so they compare only between sites with like neighbours, and to about 0.03 electron. In our tests an imbalance of under 0.2 electron followed the gradient poorly.", "At Ca1, Ca2 and Sn, a coarser mesh of k-points may change the gradient by up to a quarter, or by 0.04 × 10²¹ V/m² where it is small.", "Where the asymmetry is near 1, Vzz's sign and axis say little."]}, "run_times": {"this_property": ["r²SCAN single point with electric field gradients, 2 runs (16 atoms): 20 s (270 k-points) and 33 s (600 k-points) on 16 vCPUs (AMD EPYC).", "r²SCAN single point (16 atoms, 270 k-points): 26 s on 16 vCPUs (Intel Xeon).", "Together these used 21 vCPU-minutes."]}}